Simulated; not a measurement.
{"formula": "MgMn3CrO8", "space_group": "C2/m", "property": "relaxed structure and formation energy", "method": {"name": "r²SCAN+U (U = 1.7 eV on Mn and 1 eV on Cr)", "program": "dft", "known_error": "On oxides and halides with a U in our tests, it missed measured formation enthalpies by 0.03 eV per atom and volumes by 1% on average. Its competing phases and elements may have used any of our builds. Put on one zero, their energies agreed within 0.13 meV per atom in nine of ten, but about one magnetic run in fifty ended in another state."}, "notes": ["A learned potential took the relaxation's first steps, and DFT finished it. No distortion of lower symmetry was looked for, except any that an order of spins or orbitals brings, so the crystal may be unstable against one.", "The hull is built from a list of measured and predicted phases of these elements, in the same method. Most of those were relaxed by a learned potential and then loosely by DFT, which in a few left the potential's cell as it was.", "The energies of the metals with a U, and of O₂, F₂ and Cl₂, each have a shift that is fitted to measured formation enthalpies.", "A label such as Mn1 counts that element's sites, in the structure's order.", "The formation energy is relative to hcp Mg, Mn's fitted energy, Cr's fitted energy and O₂'s fitted energy.", "In our tests on oxides, the gap in r²SCAN with a U missed measured ones by 0.5 eV on average, and was about as often too wide as too narrow.", "r²SCAN+U can choose the wrong magnetic order, or give one to a crystal that really has none."], "caution": "Some of these results are doubtful; see the notes after them.", "values": {"formation_energy_eV_per_atom": -2.109, "energy_above_hull_meV_per_atom": 88, "band_gap_eV": 0.49, "gap_is_direct": false, "least_direct_gap_eV": 1.03, "density_g_per_cm3": 4.42, "volume_Å3_per_atom": 10.67, "magnetic_order": "ferrimagnetic", "kind_of_order_is_decided_in_this_method": true, "net_moment_μB_per_formula_unit": 7.0, "dimensions_of_bonding": 3, "is_polar": false, "nearest_neighbours_Å": {"Mn–O": 1.88, "Cr–O": 2.01, "Mg–O": 2.08}, "neighbours": {"Mg": "6 O (4 at 2.08 and 2 at 2.19 Å) [MgO₆ octahedron, angles 80 to 100°]", "Mn1": "6 O (4 at 1.93 and 2 at 2.20 Å) [MnO₆ octahedron, uneven bonds, angles 78 to 102°]", "Mn2": "6 O (2 at 1.88, 2 at 1.92 and 2 at 1.93 Å) [MnO₆ octahedron, angles 82 to 98°]", "Cr": "6 O (4 at 2.01 and 2 at 2.02 Å) [CrO₆ octahedron, angles 83 to 97°]", "O1": "3 Mn (2 at 1.88 and 1 at 2.20 Å, the nearest two 100° apart)", "O2 and O3": "2 Mn at 1.92 to 1.93 Å, 1 Cr at 2.01 to 2.02 Å and 1 Mg at 2.08 to 2.19 Å"}, "shortest_distances_of_other_pairs_Å": {"Mn–Cr": 2.86, "Mg–Mn": 2.88, "Mn–Mn": 2.88}, "lowest_mixture_of_other_formulas": [{"formula": "Mg2Mn3O8", "space_group": "R-3m", "share_of_atoms": 0.5, "formation_energy_eV_per_atom": -2.27, "structure_is_by_analogy": true}, {"formula": "Mn3CrO6", "space_group": "Ia-3", "share_of_atoms": 0.256, "formation_energy_eV_per_atom": -2.129, "structure_is_from": "our own calculations"}, {"formula": "Cr2O3", "space_group": "R-3c", "share_of_atoms": 0.128, "formation_energy_eV_per_atom": -2.375, "structure_is_from": "the Materials Project"}, {"formula": "MnO2", "space_group": "P4_2/mnm", "share_of_atoms": 0.115, "formation_energy_eV_per_atom": -1.836, "structure_is_from": "the Materials Project"}], "energy_above_that_mixture_meV_per_atom": 88}, "structure": {"cell": {"a": 9.886, "b": 5.76, "c": 5.747, "beta": 122.07}, "sites": [["Mg", "2a", 0, 0, 0], ["Mn", "2b", 0, 0.5, 0], ["Mn", "4f", 0.25, 0.25, 0.5], ["Cr", "2d", 0, 0.5, 0.5], ["O", "4i", 0.2412, 0, 0.703], ["O", "4i", 0.2593, 0, 0.2866], ["O", "8j", 0.0227, 0.2686, 0.2607]], "relaxed_in": "r²SCAN+U (U = 1.7 eV on Mn and 1 eV on Cr)", "before_relaxation": {"source": "a calculated one from the Materials Project", "space_group": "P-1", "cell": {"a": 5.863, "b": 5.896, "c": 5.906, "alpha": 118.04, "beta": 91.48, "gamma": 119.51}, "sites": [["Mg", "1a", 0, 0, 0], ["Mn", "1b", 0, 0, 0.5], ["Mn", "1c", 0, 0.5, 0], ["Mn", "1g", 0, 0.5, 0.5], ["Cr", "1f", 0.5, 0, 0.5], ["O", "2i", 0.2008, 0.4561, 0.7263], ["O", "2i", 0.2215, 0.9576, 0.7106], ["O", "2i", 0.2233, 0.5139, 0.2623], ["O", "2i", 0.2309, 0.0011, 0.2764]]}}, "notes_on_the_results": {"notes": ["The crystal's relaxation began in space group P-1 with 13 atoms in the primitive cell, and ended within 0.03 Å of the higher symmetry of space group C2/m.", "Through its 6 O, Mg shares edges with 6 Mn, and corners with 6 Cr. Through its 6 O, each Mn shares edges with 2 Mg, 4 Mn and 2 Cr. Through its 6 O, Cr shares edges with 6 Mn, and corners with 6 Mg.", "Another structure of this formula, one from the Materials Project in space group Cm, lies 41 meV per atom below the crystal. That structure has a formation energy of −2.150 eV per atom and 10.9 Å³ per atom, and is listed with 13 atoms in its primitive cell. On its own mesh of k-points, that structure's gap is 1.0 eV in r²SCAN+U (a full calculation may find another magnetic order, and a gap that differs by about 1 eV).", "Occupations of the d shells' natural orbitals, out of 1 for each spin, with U = 1 eV on Cr and 1.7 eV on Mn: Mn2, majority 0.99 × 3, 0.52, 0.49 and minority 0.35, 0.30, 0.14, 0.12, 0.10; Mn1, majority 1.00, 0.99 × 2, 0.98, 0.47 and minority 0.25, 0.18, 0.08, 0.06 × 2; Cr, majority 0.98, 0.97 × 2, 0.30, 0.29 and minority 0.24, 0.23, 0.11, 0.09, 0.08.", "The electrons with a U may settle in several states, and this is the lowest that a search found in this cell.", "The band gap is indirect, from Γ to the zone-boundary point k = (1, 0, 0). Both edges of the gap belong to the majority spin. The least direct gap within one spin lies at a point near k = (0.69, 0.35, −0.44). Here k is in the reciprocal axes of the conventional cell."]}, "run_times": {"relaxation_and_ground_state": ["The learned potential PET-OMat, first guess at the structure, which DFT may not use (13 atoms): 16 s on 4 vCPUs (AMD EPYC).", "r²SCAN+U single point, 12 runs (13 atoms, spin-polarised): from 13 s (48 k-points, light settings) to 46 s (4×4×4 k-mesh) on 4 vCPUs (Intel Xeon), summing to 5.1 min.", "r²SCAN+U single point, 63 runs (spin-polarised): from 9 s (13 atoms, 5×5×5 k-mesh, light settings) to 3.3 min (26 atoms, 168 k-points) on 16 vCPUs (Intel Xeon), summing to 31 min.", "r²SCAN+U search for the lowest filling of the orbitals, 2 runs (13 atoms, 3×3×3 k-mesh, spin-polarised, light settings): 23 to 73 s each on 4 vCPUs (Intel Xeon).", "r²SCAN+U relaxation, 9 runs (spin-polarised): from 28 s (13 atoms, 5×5×5 k-mesh, 6 steps) to 2.9 min (26 atoms, 75 k-points, 13 steps) on 16 vCPUs (Intel Xeon), summing to 13 min.", "r²SCAN+U single point with band energies, 3 runs (13 atoms, 294 k-points, spin-polarised): from 20 s (bands at 25 k-points) to 22 s (bands at 15 k-points) on 16 vCPUs (Intel Xeon), summing to 63 s.", "Together these used 13 vCPU-hours."]}}